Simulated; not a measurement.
{"formula": "Sc4C3", "space_group": "I-43d", "property": "point defect", "of": {"defect": "Co on Sc's site"}, "method": {"name": "HSE06 supercell at one k-point, with the atoms held where r²SCAN left them after a search in PBEsol, and corrected for its size", "program": "VASP 6.6.1, with our DFT code for the band gap and the permittivities, our DFT code for the step to the valence-band top, and pydefect 0.10.1 for the correction", "known_error": "Twelve levels of V to Ni in five semiconductors, none an oxide or halide, lay 0.2 eV too near the valence band on average and up to 0.75. Any check of this hybrid's levels against measurement, here or in the notes, used r²SCAN's step from the supercell's highest filled level to the valence-band top. None was repeated with the hybrid's own step, which is used here. That step is calculated in our DFT code, and is taken to be the same in VASP."}, "notes": ["Where Co has a partly filled d or f shell, its levels are less sure, since its structures and spins are r²SCAN's, and a hybrid too can misplace such a shell.", "An electron that might trap itself beside it wasn't sought. Only the nearest neighbours are listed, so longer bonds may be left out.", "The remaining notes are on the crystal's structure and ground state.", "In an intermetallic compound, boride, carbide or silicide of a transition metal, the gap in r²SCAN can be too wide as well as too narrow."], "caution": "Some of these results are doubtful; see the notes after them.", "values": {"host_band_gap_eV": 1.01, "stable_charges": [0, -1, -2], "transition_levels": [{"charges": "0/-1", "above_valence_band_eV": 0.01, "below_conduction_band_eV": 1.0}, {"charges": "-1/-2", "above_valence_band_eV": 0.54, "below_conduction_band_eV": 0.47}]}, "structure": {"cell": {"a": 7.203}, "sites": [["Sc", "16c", 0.0491, 0.0491, 0.0491], ["C", "12a", 0.375, 0, 0.25]], "relaxed_in": "r²SCAN", "starting_structure": "a calculated one from the Materials Project"}, "ground_state": {"method": "r²SCAN", "program": "our DFT code", "energy_above_hull_meV_per_atom": 0, "magnetic_order": "none"}, "notes_on_the_results": {"notes": ["Charges from +2 to −4 were calculated, in a supercell of 56 atoms whose images lie 10.2 Å apart. There, at one mean-value k-point, away from Γ, VASP relaxed 34 defect structures with PBEsol, and then, with r²SCAN, the best at each charge that the defect held. A relaxation stops, often at its first step in the second functional, once it is predicted to gain under 4 meV more in the first or 8 meV in the second, and that gain is counted. One that runs out of steps may have up to 50 meV left. The size correction (after Kumagai and Oba) uses a static permittivity of 52.", "VASP then ran HSE06 on seven of the defect's structures and on the perfect cell, with the atoms held. Those are the states that were stable in r²SCAN or might become so, and the hybrid hasn't tested any other charge. The valence-band top is the perfect cell's highest level, moved by HSE06's own step from its k-point to the true top, and the gap of 1.0 eV is HSE06's by our DFT code. The step from the perfect cell's highest filled level to the valence-band top is 0.75 eV, by two HSE06 runs in our DFT code on r²SCAN's structures: the perfect supercell at its one k-point, and the crystal's own cell on a k-mesh. Having only one k-point shifts that level, usually downwards through the exact exchange, and counting the step from it cancels that error.", "As the Fermi level rises through the gap, the defect's charge goes from 0 to −1, then −2. (0/−1) lies 0.01 eV above the valence-band top and 1.00 eV below the conduction-band bottom. (−1/−2) lies 0.54 eV above the valence-band top and 0.47 eV below the conduction-band bottom. No positive state was found to be stable in the gap (though the crossing (+1/0) lies only 0.46 eV inside the valence band).", "Counting from the valence-band top, the study from r²SCAN's energies, in the same gap, has (0/−1) at 0.09 eV; (−1/−2) at 0.37 eV; (−2/−4) at 0.87 eV. Not all of that study's levels are settled.", "At a charge of 0, with four unpaired electrons and 71% of the atoms' spin on one Co, it has 3 C at 1.92 Å, where Sc had 3 C at 2.25 Å, and lies 0.6 Å off the site. At a charge of −1, with three unpaired electrons and 80% of the atoms' spin on one Co, it has 3 C at 1.95 to 1.99 Å, where Sc had 3 C at 2.25 Å, and lies 0.5 Å off the site. At a charge of −2, with two unpaired electrons and 91% of the atoms' spin on one Co, it has 3 C at 2.00 Å, where Sc had 3 C at 2.25 Å, and lies 0.5 Å off the site.", "At a charge of −3, HSE06 leaves a force of 0.8 eV/Å, net of any in the perfect cell, on an atom of a localised state that misses being stable by 0.29 eV, so that state might gain up to some tenths of an eV by relaxing."]}, "run_times": {"this_property": ["Our DFT code, r²SCAN single point (14 atoms, 4×4×4 k-mesh): 8 s on 4 vCPUs (AMD EPYC).", "Our DFT code, HSE06 single point with band energies (14 atoms, 5×5×5 k-mesh, bands at 2 k-points): 63 s on 16 vCPUs (AMD EPYC).", "Our DFT code, r²SCAN single point with band energies (14 atoms, 5×5×5 k-mesh, bands at 4 k-points): 8 s on 4 vCPUs (AMD EPYC).", "Our DFT code, r²SCAN DFPT Γ-point phonons, permittivity and Born charges with their ground state (14 atoms, 6×6×6 k-mesh, 10×10×10 k-mesh for the density and further k-points of its own for the field's response): 57 s on 16 vCPUs (AMD EPYC).", "pydefect, finite-size charge corrections, 46 runs: 2 to 3 s each on 4 vCPUs, summing to 95 s.", "Our DFT code, HSE06 single point of the perfect supercell for the step to the valence-band top (56 atoms, 1 k-point): 72 s on 16 vCPUs (Intel Xeon).", "Our DFT code, HSE06 single point with band edges for the step to the valence-band top (14 atoms, 125 k-points): 17 s on 16 vCPUs (Intel Xeon).", "Its runs, timed or not, include those on the perfect crystal, and the semilocal search for the defect's structures."]}}